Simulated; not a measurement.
{"formula": "InGeSe", "space_group": "R-3m", "property": "electronic permittivity and Born charges", "method": {"name": "HSE06 perturbation theory, with the ions held, on the structure from r²SCAN+rVV10", "program": "dft", "known_error": "In our tests of HSE06 on 19 crystals without moments, the electronic permittivity was typically 2% from the measured one, and at worst 35% too low."}, "notes": ["The structure's stability wasn't tested in HSE06."], "caution": "Some of these results are doubtful; see the notes after them.", "values": {"electronic_permittivity": null, "refractive_index": null, "principal_refractive_indices": null, "birefringence": null, "reflectance_below_the_gap": null, "electronic_polarisability_Å3_per_formula_unit": null, "electronic_permittivity_tensor": null, "born_charges_e": null}, "structure": {"cell": {"a": 4.016, "c": 35.148}, "sites": [["In", "6c", 0, 0, 0.2529], ["Ge", "6c", 0, 0, 0.1784], ["Se", "6c", 0, 0, 0.378]], "relaxed_in": "r²SCAN+rVV10", "starting_structure": "a calculated one from the Alexandria database"}, "ground_state": {"method": "r²SCAN+rVV10", "program": "dft", "energy_above_hull_meV_per_atom": 6, "magnetic_order": "none"}, "notes_on_the_results": {"notes": ["The numbers that follow are only as calculated, and are too unsure to count as results. The response to a field didn't converge with the k-points of our usual mesh, nor with those of a finer one.", "Electronic permittivity ε∞, with the ions held: 9.18 in the plane of a and b and 7.70 along c, with a mean of 8.69. Well below the gap and above the vibrations, the mean gives a refractive index of 2.948, and the birefringence is 0.255, with the lower index for a field along c.", "Born charges in e, as means over directions: In +2.21 (principal values +1.58, +2.53 and +2.53), Ge −0.10, Se −2.11 (principal values −2.49, −2.49 and −1.34).", "Where the gap without exact exchange is narrow or closed, as it is here, HSE06's electronic permittivity can be far off.", "The remaining notes are on the crystal's structure and ground state.", "In r²SCAN+rVV10, a gap as narrow as this crystal's is often half the real one, or less."]}, "run_times": {"this_property": ["HSE06 single point (6 atoms, 64 k-points): 25 s on 16 vCPUs (AMD EPYC).", "HSE06 DFPT permittivity and Born charges with their ground state (6 atoms, 64 k-points): 11 min on 16 vCPUs (AMD EPYC).", "HSE06 DFPT permittivity and Born charges with their ground state (6 atoms, 196 k-points): 89 min on 32 vCPUs (Intel Xeon).", "Together these used 50 vCPU-hours."]}}